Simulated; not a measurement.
{"formula": "Ba3Ge2Te6", "space_group": "I4/mmm", "property": "electric field gradients and quadrupole couplings", "method": {"name": "r²SCAN+rVV10", "program": "dft", "known_error": "In our tests on 74 crystals, 83 quadrupole couplings of various elements lay typically 10% from the measured ones, and within 25% four times in five, though small ones can be far off."}, "notes": ["The gradients are for atoms at rest. Vzz is the tensor's principal value of largest size. A coupling is the size of eQVzz/h, for the isotope's tabulated quadrupole moment Q (Stone, IAEA, INDC(NDS)-0833, 2021). A site's number counts its element's sites in the structure's order.", "Spin–orbit coupling is left out, which can move the gradients at and beside Te. In our tests it moved some heavy elements' by next to nothing, and Bi's in Bi₂Se₃ by over half."], "caution": "Some of these results are doubtful; see the notes after them.", "values": {"sites": {"Ba1": {"Vzz_1e21_V_per_m2": -4.71, "asymmetry": 0.0, "Vzz_axis": "along c", "isotope": "137Ba", "quadrupole_coupling_size_MHz": 26.8, "highest_NQR_line_MHz": 13.4}, "Ba2": {"Vzz_1e21_V_per_m2": -2.52, "asymmetry": 0.0, "Vzz_axis": "along c (towards a neighbouring Te)", "isotope": "137Ba", "quadrupole_coupling_size_MHz": 14.4, "highest_NQR_line_MHz": 7.2}, "Ge": {"Vzz_1e21_V_per_m2": -2.37, "asymmetry": 0.0, "isotope": "73Ge", "quadrupole_coupling_size_MHz": 11.3, "highest_NQR_line_MHz": 1.88}, "Te1": {"Vzz_1e21_V_per_m2": 39.8, "asymmetry": 0.0}, "Te2": {"Vzz_1e21_V_per_m2": 50.8, "asymmetry": 0.15}}}, "structure": {"cell": {"a": 5.436, "c": 27.625}, "sites": [["Ba", "2a", 0, 0, 0], ["Ba", "4e", 0, 0, 0.1722], ["Ge", "4e", 0, 0, 0.3929], ["Te", "4e", 0, 0, 0.2985], ["Te", "8g", 0, 0.5, 0.0836]], "relaxed_in": "r²SCAN+rVV10", "starting_structure": "a calculated one from the Alexandria database"}, "ground_state": {"method": "r²SCAN+rVV10", "program": "dft", "energy_above_hull_meV_per_atom": 125, "magnetic_order": "none"}, "notes_on_the_results": {"notes": ["At Ge, Te1 and Te2, a coarser mesh of k-points may change the gradient by up to a quarter, or by 0.04 × 10²¹ V/m² where it is small."]}, "run_times": {"this_property": ["r²SCAN+rVV10 single point with electric field gradients, 2 runs (11 atoms): 15 s (243 k-points) and 25 s (576 k-points) on 16 vCPUs."]}}